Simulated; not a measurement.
{"formula": "Ba3Mg4Ga4", "space_group": "Immm", "property": "a calculation that gave no result", "of": {"calculation": "small strains"}, "method": {"name": "small strains, for the crystal as relaxed in r²SCAN", "program": "The DFT code for the ground state"}, "caution": "The crystal's structure or ground state is in some doubt; see the notes after the results.", "structure": {"cell": {"a": 4.813, "b": 4.806, "c": 28.157}, "sites": [["Ba", "2a", 0, 0, 0], ["Ba", "4j", 0.5, 0, 0.1498], ["Mg", "4i", 0, 0, 0.25], ["Mg", "4j", 0.5, 0, 0.4017], ["Ga", "4i", 0, 0, 0.4549], ["Ga", "4j", 0.5, 0, 0.3037]], "relaxed_in": "r²SCAN", "starting_structure": "a calculated one from the Alexandria database"}, "ground_state": {"method": "r²SCAN", "program": "dft", "energy_above_hull_meV_per_atom": 59, "magnetic_order": "ferromagnetic"}, "notes_on_the_results": {"notes": ["A strained cell's electrons did not reach self-consistency.", "The remaining notes are on the crystal's structure and ground state.", "DFT often gives a metal weak moments that the real one lacks, so this one's may not be real.", "In its magnetic order, a distortion shifts atoms by up to 0.02 Å, which is averaged out in the structure that is given."]}, "run_times": {"this_calculation": ["r²SCAN relaxation in a fixed cell for the elastic constants, 8 runs (22 atoms, 500 k-points, spin-polarised): from 3.4 min to 17 min (both of those: 4 steps) on 16 vCPUs, summing to 67 min.", "r²SCAN relaxation in a fixed cell for the elastic constants, 3 runs (22 atoms, 500 k-points, spin-polarised): from 40 min to 69 min (both of those: 4 steps) on 16 vCPUs (Intel Xeon), summing to 2.6 h.", "r²SCAN relaxation in a fixed cell for the elastic constants, with its SCF unconverged, 5 runs (22 atoms, 500 k-points, spin-polarised): 15 to 57 min each on 16 vCPUs, summing to 3.0 h.", "Together these used 107 vCPU-hours."]}}